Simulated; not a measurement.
{"formula": "Sr4CuZnW2O12", "space_group": "P4/m", "property": "electronic permittivity and Born charges", "method": {"name": "HSE06 perturbation theory, with the ions held, on the structure from r²SCAN, in its magnetic order", "program": "dft", "known_error": "In our tests of HSE06 on 15 magnetic insulators, beside four in which it gave no value or didn't finish, the electronic permittivity was typically 6% from the measured one, and no crystal's mean error was much over 10%, except in two compounds of Eu, whose values were 20 and 51% too high."}, "notes": ["The indices and the reflectance, at normal incidence, hold well below the gap and above the vibrations, and the polarisability is by Clausius and Mossotti's relation. A single permittivity is a mean over directions, and the single index and the reflectance follow from the mean electronic permittivity. The principal indices are listed lowest first, and the birefringence is their spread.", "Tensors have x along a and y in the plane of a and b, and a Born tensor is that of the atom at its site's listed position, with a row for each direction of the field. An element's sites are numbered in the structure's order.", "The structure's stability wasn't tested in HSE06.", "The values leave out spin–orbit coupling.", "The remaining notes are on the crystal's structure and ground state.", "r²SCAN can choose the wrong magnetic order, or give one to a crystal that really has none."], "caution": "Some of these results are doubtful; see the notes after them.", "structure": {"cell": {"a": 5.481, "c": 8.268}, "sites": [["Sr", "4i", 0, 0.5, 0.2506], ["Cu", "1a", 0, 0, 0], ["Zn", "1d", 0.5, 0.5, 0.5], ["W", "1b", 0, 0, 0.5], ["W", "1c", 0.5, 0.5, 0], ["O", "2g", 0, 0, 0.2688], ["O", "2h", 0.5, 0.5, 0.2331], ["O", "4j", 0.2165, 0.2948, 0], ["O", "4k", 0.1939, 0.7093, 0.5]], "relaxed_in": "r²SCAN", "starting_structure": "a calculated one from the Materials Project"}, "values": {"electronic_permittivity": 4.28, "refractive_index": 2.07, "principal_refractive_indices": [2.041, 2.082, 2.082], "birefringence": 0.042, "reflectance_below_the_gap": 0.121, "electronic_polarisability_Å3_per_formula_unit": 31.0, "electronic_permittivity_tensor": [[4.34, 0, 0], [0, 4.34, 0], [0, 0, 4.16]], "born_charges_e": [{"site": "Sr", "mean": 2.56, "tensor": [[2.46, -0.05, 0], [0.08, 2.52, 0], [0, 0, 2.7]]}, {"site": "Cu", "mean": 2.84, "tensor": [[3.0, 0.16, 0], [-0.16, 3.0, 0], [0, 0, 2.51]]}, {"site": "Zn", "mean": 3.03, "tensor": [[3.07, 0.3, 0], [-0.3, 3.07, 0], [0, 0, 2.94]]}, {"site": "W1", "mean": 7.22, "tensor": [[7.3, -0.1, 0], [0.1, 7.3, 0], [0, 0, 7.04]]}, {"site": "W2", "mean": 7.54, "tensor": [[7.75, -0.24, 0], [0.24, 7.75, 0], [0, 0, 7.12]]}, {"site": "O1", "mean": -2.53, "tensor": [[-1.79, -0.04, 0], [0.04, -1.79, 0], [0, 0, -4.02]]}, {"site": "O2", "mean": -2.59, "tensor": [[-1.83, -0.03, 0], [0.03, -1.83, 0], [0, 0, -4.11]]}, {"site": "O3", "mean": -2.59, "tensor": [[-3.38, -1.29, 0], [-1.41, -2.66, 0], [0, 0, -1.73]]}, {"site": "O4", "mean": -2.57, "tensor": [[-2.48, 1.13, 0], [1.11, -3.41, 0], [0, 0, -1.81]]}]}, "ground_state": {"method": "r²SCAN", "program": "dft", "energy_above_hull_meV_per_atom": 20, "magnetic_order": "antiferromagnetic"}, "notes_on_the_results": {"notes": ["Where the gap without exact exchange is narrow or closed, as it is here, HSE06's electronic permittivity can be far off.", "The remaining notes are on the crystal's structure and ground state.", "Without a U, the gap in r²SCAN of a compound with moments on an open d shell can be several times too narrow."]}, "run_times": {"this_property": ["HSE06 single point (40 atoms, 16 k-points, spin-polarised): 1.8 min on 16 vCPUs (Intel Xeon).", "HSE06 DFPT permittivity and Born charges with their ground state (40 atoms, 16 k-points, further k-points of its own for the field's response, spin-polarised): 21 min on 32 vCPUs (Intel Xeon).", "Together these used 12 vCPU-hours."]}}